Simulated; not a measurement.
{"formula": "Ba2MgSi2O7", "space_group": "P-42_1m", "property": "core-level shift in X-ray photoemission", "of": {"line": "O 1s", "reference": "IrO₂, in space group 136"}, "method": {"name": "r²SCAN without spin–orbit coupling, with a core electron taken out of one atom in a supercell of 48 atoms, and the valence electrons relaxed (ΔSCF). Our own script subtracts the reference crystal's result", "program": "VASP 6.6.1, with our DFT code and pydefect 0.10.1 for a charged supercell's images", "known_error": "In our tests on 16 lines of oxides with a gap, 11 shifts were 0.4 to 1.5 eV above the measured ones, by 1.1 on average, and the others, which were Ti's and those of the narrow-gap Bi₂O₂Se, were up to 0.8 below them."}, "notes": ["The hole leaves the supercell charged. The screening part includes a correction of +0.82 eV for its periodic images, with the electrons' permittivity of 2.8 to 2.9 that our DFT code gives in r²SCAN.", "Counted from the valence band's top, as the known error's measurements of such crystals are too, a shift tells as much of that top as of the atom's charge. Counted from the Fermi level, as most spectra are, the line would lie higher by up to that top's real distance from the conduction band. The top is r²SCAN's, whose error differs between kinds of state, so a small shift between two crystals with unlike tops may be the functional's.", "The sites of O are numbered as the structure lists them, and a value without a site is the mean over its atoms.", "A positive shift is a higher binding energy than the reference's. The initial-state part is from the level's depth in the ground state, and the screening part is positive where the hole is screened less well than in the reference. Satellites, vibrations and surfaces are left out.", "The level's depth is from the crystal's own cell, and the screening part from two runs of the supercell with the same settings, with the hole and without. There the hole's atom is a species of its own, and the others may have softer PAW files.", "The reference was calculated at its measured structure.", "The remaining notes are on the crystal's structure and ground state.", "The gap in r²SCAN is typically 20 to 30% too narrow, by our tests."], "structure": {"cell": {"a": 8.214, "c": 5.424}, "sites": [["Ba", "4e", 0.1648, 0.6648, 0.4899], ["Mg", "2a", 0, 0, 0], ["Si", "4e", 0.3629, 0.8629, 0.0448], ["O", "2c", 0, 0.5, 0.8616], ["O", "4e", 0.3593, 0.8593, 0.7487], ["O", "8f", 0.0778, 0.1944, 0.8226]], "relaxed_in": "r²SCAN", "starting_structure": "a calculated one from the Materials Project"}, "values": {"binding_energy_from_the_valence_band_top_eV": 528.43, "binding_energy_shift_eV": -1.57, "initial_state_part_eV": -4.18, "screening_part_eV": 2.61, "binding_energy_from_the_valence_band_top_by_site_eV": {"O1": 529.57, "O2": 527.99, "O3": 528.36}, "binding_energy_shift_by_site_eV": {"O1": -0.43, "O2": -2.01, "O3": -1.64}, "initial_state_part_by_site_eV": {"O1": -3.26, "O2": -4.46, "O3": -4.28}, "screening_part_by_site_eV": {"O1": 2.84, "O2": 2.45, "O3": 2.64}, "counted_from": "the valence band's top", "reference_counted_from": "the Fermi level"}, "ground_state": {"method": "r²SCAN", "program": "our DFT code", "energy_above_hull_meV_per_atom": 0, "magnetic_order": "none"}, "run_times": {"this_property": ["Our DFT code, r²SCAN DFPT permittivity and Born charges with their ground state (24 atoms, 24 k-points, further k-points of its own for the field's response): 16 s on 16 vCPUs (AMD EPYC).", "pydefect, image-charge correction: 2 s on 4 vCPUs (Intel Xeon).", "Its runs, timed or not, include those on its reference."]}}